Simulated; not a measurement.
{"formula": "RbSm2CuS4", "space_group": "Cmcm", "property": "infrared spectrum", "method": {"name": "r²SCAN, from the harmonic vibrations at Γ and the Born charges", "program": "our DFT code", "known_error": "In our tests of r²SCAN on 200 measured infrared and Raman lines of 41 crystals, half of the frequencies were within 1.6% and nine in ten within 7%, soft ones worst, but no intensity was compared with a measurement; none of those tests used our PAW files with 4f in the core."}, "notes": ["By symmetry, the optical modes are 7Ag + 5B1g + 2B2g + 7B3g, seen in Raman spectra alone; 8B1u + 8B2u + 5B3u, seen in infrared spectra alone; and 3Au, seen in neither.", "Only a few kinds of bond are examined in naming a mode's motion, so it may also stretch others.", "The lines are at their harmonic, transverse frequencies. Stability away from Γ wasn't calculated. Intensities are areas, averaged over directions and for a mole of the formula as it's written. A relative one has the largest as 100, and is null where symmetry forbids the line. Brackets give the direction of the field that is absorbed. Only the main shares of the kinetic energy are given.", "The remaining notes are on the crystal's structure and ground state.", "Sm is calculated as trivalent, with its 4f electrons held in the core, so their moment and levels are left out. Its PAW file is pslibrary's, regenerated with an added f projector that was set by agreement with VASP.", "Sm's empty 4f level may really lie below the conduction band, and narrow the gap.", "r²SCAN puts Cu's and Ag's filled d levels too high, so such a compound's gap is typically 0.6 to 1.1 eV too narrow, and can close."], "values": {"infrared_active_lines": 21, "strongest_line_cm-1": 178, "its_intensity_km_per_mol": 1025, "total_intensity_km_per_mol": 3145, "highest_polar_longitudinal_frequency_cm-1": 326, "lines": [{"frequency_cm-1": 40, "symmetry": "B1u (∥ c)", "relative_intensity": 0, "raman_active": false, "kinetic_energy": "Sm 62%, S 22%"}, {"frequency_cm-1": 47, "symmetry": "Au", "relative_intensity": null, "raman_active": false, "kinetic_energy": "Sm 83%, S 17%"}, {"frequency_cm-1": 57, "symmetry": "B1g", "relative_intensity": null, "raman_active": true, "kinetic_energy": "Rb 35%, Cu 30%, Sm 22%"}, {"frequency_cm-1": 70, "symmetry": "Ag", "relative_intensity": null, "raman_active": true, "kinetic_energy": "Rb 54%, Cu 26%"}, {"frequency_cm-1": 70, "symmetry": "B3g", "relative_intensity": null, "raman_active": true, "kinetic_energy": "Rb 88%"}, {"frequency_cm-1": 73, "symmetry": "B3u (∥ a)", "relative_intensity": 1, "raman_active": false, "kinetic_energy": "Cu 46%, Sm 28%, Rb 17%"}, {"frequency_cm-1": 76, "symmetry": "B2g", "relative_intensity": null, "raman_active": true, "kinetic_energy": "Sm 95%"}, {"frequency_cm-1": 78, "symmetry": "B1g", "relative_intensity": null, "raman_active": true, "kinetic_energy": "Sm 62%, Cu 32%"}, {"frequency_cm-1": 79, "symmetry": "B1u (∥ c)", "relative_intensity": 2, "raman_active": false, "kinetic_energy": "Rb 68%, Sm 23%"}, {"frequency_cm-1": 87, "symmetry": "B2u (∥ b)", "relative_intensity": 0, "raman_active": false, "kinetic_energy": "Sm 37%, Cu 32%, Rb 18%"}, {"frequency_cm-1": 87, "symmetry": "B3u (∥ a)", "relative_intensity": 0, "raman_active": false, "kinetic_energy": "Rb 66%, Cu 31%"}, {"frequency_cm-1": 88, "symmetry": "B1g", "relative_intensity": null, "raman_active": true, "kinetic_energy": "Rb 62%, Cu 26%"}, {"frequency_cm-1": 89, "symmetry": "B3g", "relative_intensity": null, "raman_active": true, "kinetic_energy": "Sm 82%"}, {"frequency_cm-1": 97, "symmetry": "B2u (∥ b)", "relative_intensity": 0, "raman_active": false, "kinetic_energy": "Sm 41%, S 33%, Rb 26%"}, {"frequency_cm-1": 105, "symmetry": "Ag", "relative_intensity": null, "raman_active": true, "kinetic_energy": "Cu 50%, Sm 30%, Rb 18%"}, {"frequency_cm-1": 113, "symmetry": "B2u (∥ b)", "relative_intensity": 3, "raman_active": false, "kinetic_energy": "Rb 40%, Cu 35%, S 17%"}, {"frequency_cm-1": 115, "symmetry": "B3g", "relative_intensity": null, "raman_active": true, "kinetic_energy": "Cu 91%"}, {"frequency_cm-1": 121, "symmetry": "B1u (∥ c)", "relative_intensity": 3, "raman_active": false, "kinetic_energy": "Cu 73%, Sm 15%"}, {"frequency_cm-1": 123, "symmetry": "Ag", "relative_intensity": null, "raman_active": true, "kinetic_energy": "Sm 73%"}, {"frequency_cm-1": 124, "symmetry": "B1u (∥ c)", "relative_intensity": 9, "raman_active": false, "kinetic_energy": "S 78%, Sm 18%"}, {"frequency_cm-1": 132, "symmetry": "B3g", "relative_intensity": null, "raman_active": true, "kinetic_energy": "Sm 83%"}, {"frequency_cm-1": 133, "symmetry": "B2u (∥ b)", "relative_intensity": 5, "raman_active": false, "kinetic_energy": "S 63%, Sm 30%"}, {"frequency_cm-1": 137, "symmetry": "Ag", "relative_intensity": null, "raman_active": true, "kinetic_energy": "Sm 72%, Rb 17%"}, {"frequency_cm-1": 178, "symmetry": "B3u (∥ a)", "relative_intensity": 100, "raman_active": false, "kinetic_energy": "S 82%, Sm 16%"}, {"frequency_cm-1": 179, "symmetry": "Au", "relative_intensity": null, "raman_active": false, "kinetic_energy": "S 86%"}, {"frequency_cm-1": 211, "symmetry": "B1u (∥ c)", "relative_intensity": 25, "raman_active": false, "kinetic_energy": "S 79%, Sm 21%"}, {"frequency_cm-1": 212, "symmetry": "B2u (∥ b)", "relative_intensity": 69, "raman_active": false, "kinetic_energy": "S 77%"}, {"frequency_cm-1": 214, "symmetry": "B1g", "relative_intensity": null, "raman_active": true, "kinetic_energy": "S 87%", "motion": "stretches Cu–S"}, {"frequency_cm-1": 217, "symmetry": "B3u (∥ a)", "relative_intensity": 9, "raman_active": false, "kinetic_energy": "S 93%"}, {"frequency_cm-1": 222, "symmetry": "Au", "relative_intensity": null, "raman_active": false, "kinetic_energy": "S 97%"}, {"frequency_cm-1": 224, "symmetry": "B2g", "relative_intensity": null, "raman_active": true, "kinetic_energy": "S 95%"}, {"frequency_cm-1": 231, "symmetry": "Ag", "relative_intensity": null, "raman_active": true, "kinetic_energy": "S 80%", "motion": "stretches Cu–S"}, {"frequency_cm-1": 235, "symmetry": "B1u (∥ c)", "relative_intensity": 58, "raman_active": false, "kinetic_energy": "S 84%", "motion": "stretches Cu–S"}, {"frequency_cm-1": 237, "symmetry": "B3u (∥ a)", "relative_intensity": 0, "raman_active": false, "kinetic_energy": "S 93%", "motion": "stretches Cu–S"}, {"frequency_cm-1": 239, "symmetry": "B3g", "relative_intensity": null, "raman_active": true, "kinetic_energy": "S 85%"}, {"frequency_cm-1": 241, "symmetry": "B1g", "relative_intensity": null, "raman_active": true, "kinetic_energy": "S 93%", "motion": "stretches Cu–S"}, {"frequency_cm-1": 247, "symmetry": "B2u (∥ b)", "relative_intensity": 6, "raman_active": false, "kinetic_energy": "S 86%"}, {"frequency_cm-1": 253, "symmetry": "B1u (∥ c)", "relative_intensity": 12, "raman_active": false, "kinetic_energy": "S 99%"}, {"frequency_cm-1": 253, "symmetry": "Ag", "relative_intensity": null, "raman_active": true, "kinetic_energy": "S 89%"}, {"frequency_cm-1": 267, "symmetry": "B2u (∥ b)", "relative_intensity": 0, "raman_active": false, "kinetic_energy": "S 95%"}, {"frequency_cm-1": 289, "symmetry": "B3g", "relative_intensity": null, "raman_active": true, "kinetic_energy": "S 94%", "motion": "stretches Cu–S"}, {"frequency_cm-1": 303, "symmetry": "Ag", "relative_intensity": null, "raman_active": true, "kinetic_energy": "S 99%", "motion": "stretches Cu–S"}, {"frequency_cm-1": 313, "symmetry": "B3g", "relative_intensity": null, "raman_active": true, "kinetic_energy": "S 93%"}, {"frequency_cm-1": 321, "symmetry": "B2u (∥ b)", "relative_intensity": 1, "raman_active": false, "kinetic_energy": "S 94%", "motion": "stretches Cu–S"}, {"frequency_cm-1": 324, "symmetry": "B1u (∥ c)", "relative_intensity": 0, "raman_active": false, "kinetic_energy": "S 98%"}]}, "structure": {"cell": {"a": 4.04, "b": 13.947, "c": 13.92}, "sites": [["Rb", "4c", 0, 0.1059, 0.25], ["Sm", "8f", 0, 0.3654, 0.0615], ["Cu", "4c", 0, 0.8346, 0.25], ["S", "4a", 0, 0, 0], ["S", "4c", 0, 0.4236, 0.25], ["S", "8f", 0, 0.2605, 0.6118]], "relaxed_in": "r²SCAN", "starting_structure": "a measured one from the Crystallography Open Database"}, "ground_state": {"method": "r²SCAN", "program": "our DFT code", "energy_above_hull_meV_per_atom": 0, "magnetic_order_without_4f_moments": "none"}, "notes_on_the_results": {"notes": ["The Born charges, as means over directions and each element's atoms, are 1.25 for Rb, 4.09 for Sm, 0.35 for Cu and −2.45 for S. A line's dipole needn't follow from the mean Born charges, since their principal values run from −3.60 to −1.30 for S."]}, "run_times": {"this_property": ["Our DFT code, r²SCAN DFPT Γ-point phonons, permittivity and Born charges with their ground state (16 atoms, 80 k-points, 320-point k-mesh for the field's response in a reduced basis): 14 min on 16 vCPUs (AMD EPYC)."]}}